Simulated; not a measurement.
{"formula": "SrWO4", "space_group": "I4_1/a", "property": "the electronic and static permittivities, Born charges and optical vibrations at Γ", "method": {"name": "the dielectric response, starting from the crystal as relaxed in r²SCAN+D3", "program": "our DFT code", "run_in": "r²SCAN+D3", "as_run": ["Our DFT code calculated the response to a field and the vibrations at Γ by perturbation theory in r²SCAN+D3, for the relaxed crystal."], "by_quantity": ["birefringence: r²SCAN+D3, of the electrons alone, at long wavelengths; in size", "refractive index: r²SCAN+D3, of the electrons alone, at long wavelengths"], "in_general": "Perturbation theory gives the electronic permittivity and, except in most magnets, the Born charges. Where it can't take the ground state's functional, another stands in. Harmonic vibrations give the ions' part. Against measurements, r²SCAN's electronic permittivity was typically 5% off (HSE06's 2%), at worst 31% high or 66% low, and the top frequency 3%. Across 120 crystals, r²SCAN's static permittivity was typically 4% off below 20, and 21% above. Our DFT code gives the electrons' response and force constants. A repeat uses VASP. Our own scripts take slopes where runs give only forces or Berry phases, impose symmetry and sum rules, find the modes, and apply Gonze and Lee's formulas."}, "notes": ["Our DFT code calculated the response to a field and the vibrations at Γ by perturbation theory in r²SCAN+D3, for the relaxed crystal."], "values": {"electronic_permittivity": 3.37, "static_permittivity": 8.6, "refractive_index": 1.837, "birefringence": 0.01, "lowest_optical_vibration_at_Γ_in_cm⁻¹": 75, "highest_vibration_at_Γ_without_the_longitudinal_shift_in_cm⁻¹": 936, "highest_vibration_at_Γ_with_the_longitudinal_shift_in_cm⁻¹": 936}, "structure": {"origin_choice": 2, "cell": {"a": 5.411, "c": 11.864}, "sites": [["Sr", "4a", 0, 0.25, 0.125], ["W", "4b", 0, 0.25, 0.625], ["O", "16f", 0.1428, 0.015, 0.7081]], "relaxed_in": "r²SCAN+D3", "starting_structure": "a calculated one from the Materials Project"}, "notes_on_the_results": {"notes": ["Electronic permittivity ε∞, with the ions held: 3.36 in the plane of a and b and 3.40 along c, with a mean of 3.37. Well below the gap and above the vibrations, the mean gives a refractive index of 1.837, and the birefringence is 0.010, with the higher index for a field along c.", "Born charges in e, as means over directions: Sr +2.82, W +4.30, O −1.78 (principal values −3.15, −1.16 and −1.03).", "Static permittivity, with the ions free and the cell held: 9.18 in the plane of a and b and 7.55 along c, with a mean of 8.64. Of the 5.26 that the ions add to the mean, 1.96 comes from the vibration at 134 cm⁻¹ (kinetic energy 81% O and 18% Sr), 0.86 from that at 157 cm⁻¹ (55% Sr, 24% W and 21% O) and 0.62 from that at 251 cm⁻¹ (90% O). The polar vibrations' mean frequency, weighted by what each adds and taken over inverse squares, is 170 cm⁻¹.", "Optical vibrations at Γ, without the longitudinal shift, run from 75 to 936 cm⁻¹, and number 33. The lowest one's kinetic energy is 79% W and 14% O, and the highest one's 100% O. With the field that a long polar wave brings, the polar vibrations reach 908 cm⁻¹ at most, so the highest frequency is still the 936 of one that isn't polar."]}, "run_times": {"this_calculation": ["Our DFT code, r²SCAN+D3 DFPT Γ-point phonons, permittivity and Born charges with their ground state (12 atoms, 75 k-points, 75-point k-mesh for the density and further k-points of its own for the field's response): 19 s on 16 vCPUs (Intel Xeon)."]}}